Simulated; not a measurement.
{"formula": "VP2", "space_group": "C2/m", "property": "plasma frequency and Fermi velocity", "method": {"name": "r²SCAN", "program": "The DFT code and BoltzTraP2 26.3.1", "known_error": "In our tests on 28 metals, its plasma frequencies missed the measured ones by 13% in the median and were mostly too high, most of all in the magnets Fe and FeSn, at 1.7 and 2.6 times the measured."}, "notes": ["BoltzTraP2 interpolated the bands from 1721 irreducible k-points. The sums over the Fermi surface are at 300 K, without spin–orbit coupling. The plasma frequency is Drude's, unscreened. All electrons are taken to have one mean free path λ, which isn't calculated. Correlations that make electrons heavier are left out."], "caution": "Some of these results are doubtful; see the notes after them.", "values": {"plasma_frequency_eV": 1.19, "rms_fermi_velocity_1e5_m_per_s": 2.7, "resistivity_times_mean_free_path_1e-16_ohm_m2": 105, "lowest_plasma_frequency_eV": 0.93, "highest_plasma_frequency_eV": 1.6, "resistivity_times_mean_free_path_along_best_axis_1e-16_ohm_m2": 74.9, "resistivity_times_mean_free_path_along_worst_axis_1e-16_ohm_m2": 132}, "structure": {"cell": {"a": 8.409, "b": 3.111, "c": 7.157, "beta": 119.19}, "sites": [["V", "4i", 0.1563, 0, 0.1983], ["P", "4i", 0.1428, 0, 0.5302], ["P", "4i", 0.3992, 0, 0.0967]], "relaxed_in": "r²SCAN", "starting_structure": "a calculated one from the Materials Project"}, "ground_state": {"method": "r²SCAN", "program": "dft", "energy_above_hull_meV_per_atom": 0, "magnetic_order": "none"}, "notes_on_the_results": {"notes": ["The plasma frequency is 1.60 eV at 5° from the normal to the ab plane, 0.93 along b and 0.93 at 5° from a, with a root mean square of 1.19.", "The resistivity times λ is 74.9 × 10⁻¹⁶ Ω m² at 7° from the normal to the ab plane, 132 at 7° from a and 132 along b, with a harmonic mean of 105.", "These figures aren't quite converged: between the two densest k-meshes that were used, the lowest, the middle and the highest plasma frequency differ by 0.02, 0.04 and 0.09 eV, and their root mean square by 5%.", "A check of the slopes at some points suggests that the interpolation makes the plasma frequency about 3% too low.", "In this method it has few carriers, whose number rests on a slight overlap of the bands, so these figures are only rough."]}, "run_times": {"this_property": ["r²SCAN single point with band energies, 5 runs (6 atoms, 675 k-points): from 3 s (bands at 263 k-points) to 13 s (bands at 1,721 k-points) on 16 vCPUs (AMD EPYC), summing to 26 s.", "BoltzTraP2, band interpolation and Boltzmann transport, 3 runs (6 atoms, 5 bands): from 5 s (263 irreducible k-points) to 14 s (1,721 irreducible k-points) on 4 vCPUs (Intel Xeon), summing to 26 s.", "Together these used 8.7 vCPU-minutes."]}}